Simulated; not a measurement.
{"formula": "BaPd5As2", "space_group": "Immm", "property": "relaxed structure and formation energy", "method": {"name": "r²SCAN", "program": "dft", "known_error": "On compounds other than oxides and halides in our tests, it missed measured formation enthalpies by 0.06 eV per atom and volumes by 1.6% on average. Its competing phases and elements may have used one too. Put on one zero, their energies agreed within 0.13 meV per atom in nine of ten, but about one magnetic run in fifty ended in another state."}, "notes": ["A learned potential took the relaxation's first steps, and DFT finished it. No distortion of lower symmetry was looked for, except any that an order of spins or orbitals brings, so the crystal may be unstable against one.", "The hull is built from a list of measured and predicted phases of these elements, in the same method. Most of those were relaxed by a learned potential and then loosely by DFT, which in a few left the potential's cell as it was.", "In our tests the cohesive energies of 22 transition metals missed by 0.4 eV per atom on average, and a compound carries its elements' errors in proportion.", "The states at the Fermi level are averaged over about 0.1 eV.", "A label such as Pd1 counts that element's sites, in the structure's order.", "The formation energy is relative to bcc Ba, fcc Pd (ferromagnetic in r²SCAN, unlike the real metal; the moments lower that metal by about 10 meV per Pd atom) and black As (not its usual form).", "Our list of phases has no other structure of this formula, so none was compared."], "values": {"formation_energy_eV_per_atom": -0.615, "energy_above_hull_meV_per_atom": 27, "cohesive_energy_eV_per_atom": 4.15, "band_gap_eV": 0.0, "states_at_fermi_level_per_eV_per_atom": 0.66, "unenhanced_sommerfeld_coefficient_mJ_per_K2_per_mol_of_atoms": 1.57, "density_g_per_cm3": 8.98, "volume_Å3_per_atom": 18.93, "magnetic_order": "none", "dimensions_of_bonding": 3, "is_polar": false, "nearest_neighbours_Å": {"Pd–As": 2.4, "Ba–As": 3.35}, "neighbours": {"Ba": "4 As at 3.35 Å [BaAs₄ square, angles 78 to 102°]", "Pd1": "2 As at 2.40 Å (180° apart) and 8 Pd at 2.96 Å", "Pd2": "3 As (1 at 2.46 and 2 at 2.64 Å) and 6 Pd at 2.72 to 3.15 Å", "As": "7 Pd (1 at 2.40, 2 at 2.46 and 4 at 2.64 Å) and 2 Ba at 3.35 Å"}, "shortest_distances_of_other_pairs_Å": {"Ba–Pd": 3.45}, "lowest_mixture_of_other_formulas": [{"formula": "BaPd3As", "space_group": "I4_1md", "share_of_atoms": 0.469, "formation_energy_eV_per_atom": -0.769, "structure_is_by_analogy": true}, {"formula": "BaPd5As3", "space_group": "Cmcm", "share_of_atoms": 0.281, "formation_energy_eV_per_atom": -0.675, "structure_is_from": "Alexandria"}, {"formula": "Pd3As", "space_group": "I-4", "share_of_atoms": 0.25, "formation_energy_eV_per_atom": -0.368, "structure_is_from": "the Materials Project"}], "energy_above_that_mixture_meV_per_atom": 27}, "structure": {"cell": {"a": 4.216, "b": 7.186, "c": 9.997}, "sites": [["Ba", "2a", 0, 0, 0], ["Pd", "2d", 0.5, 0, 0.5], ["Pd", "8l", 0, 0.1895, 0.3424], ["As", "4j", 0.5, 0, 0.2603]], "relaxed_in": "r²SCAN", "before_relaxation": {"source": "a calculated one from the Open Quantum Materials Database", "space_group": "Immm", "cell": {"a": 4.22, "b": 7.245, "c": 10.057}, "sites": [["Ba", "2a", 0, 0, 0], ["Pd", "2d", 0.5, 0, 0.5], ["Pd", "8l", 0, 0.1899, 0.3432], ["As", "4j", 0.5, 0, 0.2598]]}}, "notes_on_the_results": {"notes": ["Through its 4 As, Ba shares edges with 2 Ba and 4 Pd, and corners with 20 Pd. Through its 2 As, Pd1 shares corners with 4 Ba and 12 Pd (Pd–As–Pd 72 to 115°). Through its 3 As, Pd2 shares edges with 1 Ba and 3 Pd, and corners with 4 Ba and 12 Pd (Pd–As–Pd 72 to 144°).", "The relaxed crystal is itself among the listed phases, one from OQMD.", "No lower state came from starting with parallel or opposed spins."]}, "run_times": {"relaxation_and_ground_state": ["The learned potential PET-MAD, first guess at the structure, which DFT may not use (8 atoms): 13 s on 4 vCPUs (AMD EPYC).", "r²SCAN single point, 9 runs (8 atoms): from 12 s (288 k-points, light settings) to 29 s (288 k-points, spin-polarised, light settings) on 4 vCPUs (AMD EPYC), summing to 2.9 min.", "r²SCAN single point, 2 runs (spin-polarised, light settings): 11 s (8 atoms, 288 k-points) and 12 s (16 atoms, 144 k-points) on 16 vCPUs (AMD EPYC).", "r²SCAN relaxation (8 atoms, 288 k-points, 5 steps): 10 s on 16 vCPUs (AMD EPYC).", "r²SCAN single point with band energies (8 atoms, 288 k-points, bands at 244 k-points): 19 s on 16 vCPUs (AMD EPYC).", "Together these used 26 vCPU-minutes."]}}